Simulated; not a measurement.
{"material": "YNi", "space_group": "Pnma (62)", "method": "Plane-wave PAW DFT in our DFT code, on a perfect, fully ordered crystal, which may really be disordered, or stable only at another pressure or temperature. The main method, r²SCAN, relaxed it at 0 K within its space group, and searched its primitive cell for a lower electronic or magnetic state. Its Fermi surface is in r²SCAN, PBEsol, LAK (the meta-GGA of Lebeda, Aschebrock and Kümmel), HSE06 and r²SCAN with spin–orbit coupling, all from that structure and any moments, with no further search. Spin–orbit coupling is left out unless it's named. The interpolated bands were cut into sheets at a row of energies, for a thermal mean at 295 K, and Chambers's formula was summed over the electrons' semiclassical orbits on them, without magnetic breakdown. Except in any section on phonons, the scattering isn't calculated. Every state is assumed to have either the same mean free path λ or the same relaxation time, whose size then cancels from the weak-field Hall coefficient. In r²SCAN with spin–orbit coupling the sheets are the program's coarser ones, since the run with the usual ones failed. The Hall tensors for assumed scattering in r²SCAN with spin–orbit coupling, at 295 K, and any bands' parts of them, come instead from further runs, in which our own code summed the weak-field limit of Chambers's formula over the sheets' triangles, with no orbits. Those sheets were cut at the usual accuracy.", "definitions": "The Hall tensor R is that of E = (R B) × J, and is negative for electrons. Its mean is a third of its trace. The Hall density is 1/|eR|, from that mean, and counts the carriers only for a single round pocket. ρλ is the resistivity times an equal path, and its mean is that of the mean conductivity. The Hall mobility is the size of the mean R over the mean resistivity, so in an anisotropic metal it mixes directions. It's left out where the anisotropy is extreme, or puts it above the mobility for every choice of axes. The ballistic conductance is per area of the named plane. x lies along a, y in the plane of a and b, and z at right angles to both.", "tests": "Our tests, as shares of a Hall tensor's largest component (or of 0.5e-10 m³/C, if that is more), for assumed scattering: in the main method, finer meshes and sheets moved about 4,000 metals' tensors at 0 K by a median 0.3%, about one in 100 by over 10%, and the worst by 56%. Our own sum over the triangles stands in for the orbits where the usual sheets failed, where ρλ differs over tenfold between directions, or where the tensors at 0 and 295 K lie very far apart. In PBEsol, VASP with BoltzTraP2 repeated 131 cells of up to 8 atoms within a median 2.5% for equal paths and 5% for equal times, though a tenth were over about 20% off, and the worst 73%. The finer settings moved the mean transverse magnetoresistance at 100 T nm by a median 0.3% of itself and up to 20%, where it's over 0.001%. HSE06's k-mesh is twice as coarse as the others', and neither it nor the phonons' meshes were tested.", "lab_check": "Our Hall coefficients missed their lab check, which was fixed beforehand for equal paths. In 15 nonmagnetic compounds at room temperature, two of them silicides and none an aluminide, the main method's differed from the measured ones by a median 59%, with one sign wrong, and 5 of 14 elements' signs were wrong too. For equal times the compounds' differed by 57%, with no sign wrong. With the phonons' own scattering they differed by 39%, with no sign wrong, in the 14 that gave a value. Most of the measurements are of films or were read off figures, and three doubtful ones were left out. Other studies of three of our worst misses, which we looked for only afterwards, differ from those used by up to tenfold and lie nearer to ours, so these figures may overstate our errors up to twofold.", "series": ["Crystals in Pnma with 4 Ni and 4 X in the primitive cell: Hall coefficients"], "doubts": ["Some of these results are doubtful; see the notes after them."], "with_the_phonons'_scattering": "Its phonons weren't calculated, so its stability is unchecked too.", "Hall_coefficient_at_295_K_for_assumed_scattering_1e-10_m3_C": {"r²SCAN": {"equal_mean_free_paths": {"field along a": -0.467, "field along b": -0.723, "field along c": 1.56, "mean": 0.123}, "equal_relaxation_times": {"field along a": 2.08, "field along b": -1.4, "field along c": 3.16, "mean": 1.28}}, "PBEsol": {"equal_mean_free_paths": {"field along a": -0.682, "field along b": -0.798, "field along c": 1.54, "mean": 0.022}, "equal_relaxation_times": {"field along a": 1.96, "field along b": -1.21, "field along c": 3.29, "mean": 1.35}}, "LAK": {"equal_mean_free_paths": {"field along a": -0.326, "field along b": -0.825, "field along c": 1.55, "mean": 0.135}, "equal_relaxation_times": {"field along a": 2.25, "field along b": -1.52, "field along c": 2.91, "mean": 1.22}}, "HSE06": {"equal_mean_free_paths": {"field along a": -0.649, "field along b": -0.195, "field along c": 1.3, "mean": 0.153}, "equal_relaxation_times": {"field along a": 1.57, "field along b": -1.27, "field along c": 2.52, "mean": 0.94}}, "r²SCAN with spin–orbit coupling": {"equal_mean_free_paths": {"field along a": -0.397, "field along b": -0.818, "field along c": 1.57, "mean": 0.118}, "equal_relaxation_times": {"field along a": 2.22, "field along b": -1.42, "field along c": 3.19, "mean": 1.33}}}, "its_mean_for_equal_paths": {"sign": "It's within 0.05e-10 m³/C of zero in at least one method, so its sign is unsure.", "range_across_methods_1e-10_m3_C": 0.131, "as_percent_of_their_mean_size": 120.0}, "from_that_mean": {"HSE06": {"sign": "as of holes", "Hall_density_1e22_per_cm3": 40.7, "Hall_density_per_atom": 8.18, "Hall_mobility_for_each_nm_of_path_cm2_V_s": 0.102}}, "by_band_in_r²SCAN_for_equal_paths": {"about": "The bands near the Fermi level, upwards in energy, but for those with next to no part. Two that a screw axis sticks together on a face of the zone count as one.", "bands": [{"percent_of_the_conductivity": 48.5, "part_of_the_mean_Hall_coefficient_1e-10_m3_C": 3.28}, {"percent_of_the_conductivity": 51.5, "part_of_the_mean_Hall_coefficient_1e-10_m3_C": -3.16}]}, "magnetoresistance": {"about": "The rise of the resistivity in a field, in % and to no finer than 0.001, for equal paths. It depends only on the field times the path. A mean is over fields and currents along x, y and z. These values have no lab check.", "transverse_mean": {"r²SCAN": {"100 T nm": 1.1, "1000 T nm": 35.0}, "PBEsol": {"100 T nm": 1.1, "1000 T nm": 36.0}, "LAK": {"100 T nm": 1.0, "1000 T nm": 35.0}, "HSE06": {"100 T nm": 1.0, "1000 T nm": 35.0}, "r²SCAN with spin–orbit coupling": {"100 T nm": 2.4, "1000 T nm": 52.0}}, "longitudinal_mean": {"r²SCAN": {"100 T nm": 0.74, "1000 T nm": 19.0}, "PBEsol": {"100 T nm": 0.81, "1000 T nm": 20.0}, "LAK": {"100 T nm": 0.69, "1000 T nm": 18.0}, "HSE06": {"100 T nm": 0.68, "1000 T nm": 20.0}, "r²SCAN with spin–orbit coupling": {"100 T nm": 0.7, "1000 T nm": 14.0}}, "in_r²SCAN_at_100_T_nm": {"field along x": {"current along x": 0.73, "current along y": 1.5, "current along z": 1.5}, "field along y": {"current along x": 0.76, "current along y": 0.74, "current along z": 0.67}, "field along z": {"current along x": 1.1, "current along y": 0.83, "current along z": 0.76}}}, "Fermi_surface": {"r²SCAN": {"rho_lambda_1e-16_ohm_m2": {"along a": 13.7, "along b": 11.9, "along c": 25.4, "mean": 15.3}, "mean_speed_1e5_m_s": 3.95, "ballistic_conductance_1e15_S_m2": {"(001)": 0.36, "(100)": 0.504, "(010)": 0.557, "(110)": 0.574, "(101)": 0.431, "(011)": 0.493, "(111)": 0.515}}, "PBEsol": {"rho_lambda_1e-16_ohm_m2": {"along a": 13.5, "along b": 12.0, "along c": 23.8, "mean": 15.0}, "mean_speed_1e5_m_s": 3.68, "ballistic_conductance_1e15_S_m2": {"(001)": 0.377, "(100)": 0.516, "(010)": 0.563, "(110)": 0.575, "(101)": 0.444, "(011)": 0.502, "(111)": 0.521}}, "LAK": {"rho_lambda_1e-16_ohm_m2": {"along a": 13.5, "along b": 11.7, "along c": 26.8, "mean": 15.3}, "mean_speed_1e5_m_s": 3.97, "ballistic_conductance_1e15_S_m2": {"(001)": 0.349, "(100)": 0.507, "(010)": 0.558, "(110)": 0.583, "(101)": 0.427, "(011)": 0.492, "(111)": 0.519}}, "HSE06": {"rho_lambda_1e-16_ohm_m2": {"along a": 13.3, "along b": 11.5, "along c": 26.1, "mean": 15.0}, "mean_speed_1e5_m_s": 4.91, "ballistic_conductance_1e15_S_m2": {"(001)": 0.358, "(100)": 0.518, "(010)": 0.57, "(110)": 0.594, "(101)": 0.432, "(011)": 0.504, "(111)": 0.527}}, "r²SCAN with spin–orbit coupling": {"rho_lambda_1e-16_ohm_m2": {"along a": 14.0, "along b": 11.9, "along c": 26.0, "mean": 15.5}, "mean_speed_1e5_m_s": 3.89, "ballistic_conductance_1e15_S_m2": {"(001)": 0.352, "(100)": 0.495, "(010)": 0.554, "(110)": 0.57, "(101)": 0.424, "(011)": 0.489, "(111)": 0.511}}}, "at_0_K": {"Hall_coefficient_1e-10_m3_C": {"r²SCAN": {"equal_mean_free_paths": {"field along a": -0.733, "field along b": -0.636, "field along c": 1.59, "mean": 0.074}, "equal_relaxation_times": {"field along a": 1.87, "field along b": -1.45, "field along c": 3.18, "mean": 1.2}}}, "largest_change_of_a_component_with_finer_meshes_and_sheets_in_r²SCAN": {"equal_mean_free_paths": {"1e-10_m3_C": 0.002, "percent_of_the_largest_component": 0.1}, "equal_relaxation_times": {"1e-10_m3_C": 0.003, "percent_of_the_largest_component": 0.1}}}, "copper_calculated_likewise": {"Hall_coefficient_at_295_K_1e-10_m3_C": {"with_the_phonons'_scattering": {"r²SCAN": -0.399, "PBEsol": -0.389, "RPBE": -0.477}, "equal_mean_free_paths": {"r²SCAN": -0.357, "PBEsol": -0.358, "LAK": -0.35, "HSE06": -0.375}, "equal_relaxation_times": {"r²SCAN": -0.452, "PBEsol": -0.453, "LAK": -0.444, "HSE06": -0.472}}, "transverse_magnetoresistance_at_100_T_nm_percent": {"r²SCAN": 0.027, "PBEsol": 0.027, "LAK": 0.027, "HSE06": 0.028}}, "structure_in_r²SCAN": {"conventional_cell": {"lengths_A": [7.1905, 4.0743, 5.4863], "angles_deg": [90.0, 90.0, 90.0]}, "primitive_vectors_A": [[7.1905, 0.0, 0.0], [0.0, 4.0743, 0.0], [0.0, 0.0, 5.4863]], "fractional_sites": [["Y", 0.1802, 0.25, 0.1317], ["Y", 0.3198, 0.75, 0.6317], ["Y", 0.8198, 0.75, 0.8683], ["Y", 0.6802, 0.25, 0.3683], ["Ni", 0.035, 0.25, 0.618], ["Ni", 0.465, 0.75, 0.118], ["Ni", 0.965, 0.75, 0.382], ["Ni", 0.535, 0.25, 0.882]]}, "notes_on_the_results": {"doubts": ["In HSE06 the program warned of a possible lower state, with a gap or unpaired spins, though true metals can get that warning too. None was searched for.", "For a field along at least one axis, the Hall coefficient's sign depends on the scattering.", "In r²SCAN its bands' parts of the mean Hall coefficient for equal paths nearly cancel, so unequal scattering could change even its sign.", "In r²SCAN its ρλ differs 2.1-fold between directions, so a polycrystal's Hall coefficient can lie far from this mean."]}, "run_times": ["r²SCAN relaxation of the crystal, with a search for lower electronic states, in our DFT code (8 atoms): 339 s on 32 vCPUs (Intel Xeon).", "r²SCAN Fermi sheets at 295 K, with their orbits in a magnetic field, in our DFT code (8 atoms): 272 s on 16 vCPUs (Intel Xeon).", "r²SCAN Fermi sheets at 0 K, with their orbits in a magnetic field, in our DFT code, 2 runs (8 atoms): 66 to 90 s each on 16 vCPUs (AMD EPYC, Intel Xeon).", "PBEsol Fermi sheets at 295 K, with their orbits in a magnetic field, in our DFT code (8 atoms): 212 s on 16 vCPUs (AMD EPYC).", "LAK Fermi sheets at 295 K, with their orbits in a magnetic field, in our DFT code (8 atoms): 142 s on 16 vCPUs (AMD EPYC).", "HSE06 Fermi sheets at 295 K, with their orbits in a magnetic field, in our DFT code (8 atoms): 199 s on 16 vCPUs (Intel Xeon).", "r²SCAN with spin–orbit coupling Fermi sheets at 295 K, with their orbits in a magnetic field, in our DFT code, in which at least one calculation stopped for want of memory: 908 s on 16 vCPUs (Intel Xeon).", "r²SCAN with spin–orbit coupling Fermi sheets at 295 K, with their orbits in a magnetic field, in our DFT code (8 atoms): 82 s on 16 vCPUs (AMD EPYC).", "r²SCAN with spin–orbit coupling Fermi sheets at 295 K, for the sum over their triangles, in our DFT code, 2 runs (8 atoms): 143 to 450 s each on 16 vCPUs (AMD EPYC, Intel Xeon)."]}